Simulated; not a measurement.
{"formula": "BaCoP", "space_group": "P2_1/c", "property": "electric field gradients and quadrupole couplings", "method": {"name": "r²SCAN", "program": "dft", "known_error": "In our tests on 74 crystals, none a known magnet or with a U, 83 quadrupole couplings lay typically 10% from the measured ones, but small ones can be far off, and in four salts with nearly degenerate d orbitals Fe's Mössbauer splittings were mostly 1.6 to 3 times too large."}, "notes": ["The gradients are for atoms at rest. Vzz is the tensor's principal value of largest size. A coupling is the size of eQVzz/h, for the isotope's tabulated quadrupole moment Q (Stone, IAEA, INDC(NDS)-0833, 2021).", "The gradients are those of the magnetic state, whose order, uneven filling of the orbitals or slight distortion can give a site a gradient or an asymmetry that the structure's symmetry forbids. Where it makes a site's atoms differ, the largest is given. An NQR line leaves out the hyperfine field of that order, which would split it.", "The remaining notes are on the crystal's structure and ground state.", "r²SCAN puts the magnetic metals Cr, Fe and Co too low in energy beside many of their compounds, so one that has been made can seem unstable, most of all where that element is among its competing phases.", "r²SCAN's large moments can open a gap in a chalcogenide or pnictide of Fe, Co or Ni that is really a metal, as FeSe is, though a real gap may also be over twice as wide.", "r²SCAN can choose the wrong magnetic order, or give one to a crystal that really has none."], "structure": {"cell": {"a": 3.984, "b": 9.628, "c": 7.378, "beta": 92.33}, "sites": [["Ba", "4e", 0.2235, 0.1971, 0.0049], ["Co", "4e", 0.2391, 0.517, 0.8972], ["P", "4e", 0.2677, 0.5454, 0.1943]], "relaxed_in": "r²SCAN", "starting_structure": "a calculated one from the Alexandria database"}, "values": {"sites": {"Ba": {"Vzz_1e21_V_per_m2": -9.61, "asymmetry": 0.17, "isotope": "137Ba", "quadrupole_coupling_size_MHz": 54.9, "highest_NQR_line_MHz": 27.6}, "Co": {"Vzz_1e21_V_per_m2": -5.88, "asymmetry": 0.77, "Vzz_axis": "at 35° to its shortest bond (to P)", "isotope": "59Co", "quadrupole_coupling_size_MHz": 59.7, "highest_NQR_line_MHz": 12.0}, "P": {"Vzz_1e21_V_per_m2": 3.15, "asymmetry": 0.37}}}, "ground_state": {"method": "r²SCAN", "program": "dft", "energy_above_hull_meV_per_atom": 123, "magnetic_order": "antiferromagnetic"}, "notes_on_the_results": {"notes": ["By Löwdin's projections, Co's d orbitals hold 7.94 electrons, and dxy + dx²−y² − (dxz + dyz)/2 − dz² is −0.11, with z along the axis of Vzz. These counts move charge from anions to cations, so they compare only between sites with like neighbours, and to about 0.03 electron. A positive imbalance makes Vzz more positive, but uneven p orbitals, which aren't counted, often outweigh it.", "The remaining notes are on the crystal's structure and ground state.", "The crystal's relaxation began in space group Pnma with 12 atoms in the primitive cell, and didn't keep that symmetry.", "Another structure of this formula, one from OQMD in space group Cmce, lies 84 meV per atom below the crystal."]}, "run_times": {"this_property": ["r²SCAN single point with electric field gradients, 2 runs (24 atoms, spin-polarised): 2.5 min (160 k-points) and 4.1 min (350 k-points) on 16 vCPUs (Intel Xeon).", "r²SCAN single point (24 atoms, 160 k-points, spin-polarised): 2.3 min on 16 vCPUs (Intel Xeon).", "Together these used 2.4 vCPU-hours."]}}